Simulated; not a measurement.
{"formula": "MoS0.486Se1.514", "space_group": "R3m", "property": "random alloy", "of": {"alloy": "Mo(S1-xSex)2", "x": 0.757}, "method": {"name": "r²SCAN+rVV10 on a special quasirandom cell of 105 atoms, at 0 K and without the entropy of mixing; the gap is HSE06's without spin–orbit coupling, self-consistent on one k-point, plus what a dense mesh adds in the end members, and with degenerate band edges averaged", "program": "The DFT code, and icet 4.0 for the arrangement", "known_error": "In our tests on 150 semiconductors to which it gave 1 to 4 eV, HSE06 missed the measured gap by 0.3 eV on average, and was up to about 1 eV too narrow in ionic ones; in 15 alloys, mostly of tetrahedral semiconductors, its bowing was 0.2 eV off on average."}, "notes": ["A point with no name holds a band edge of an end member, and in the alloy may lie on a valley's slope.", "The gap with spin–orbit coupling is HSE06's, less the 0.02 eV that the coupling takes from the end members' gaps in r²SCAN+rVV10, in proportion.", "The distances are means over each shared site's 3 nearest atoms.", "S is spread evenly over 2 kinds of site, though real atoms may prefer one.", "The formation energy is relative to bcc Mo, trigonal Se and orthorhombic S₈.", "Our list of phases has no other structure of this formula, so none was compared.", "Coordinates of k are in the reciprocal axes of the conventional cell."], "structure": {"cell": {"a": 3.274, "c": 19.45}, "sites": [["Mo", "3a", 0, 0, 0], [{"S": 0.243, "Se": 0.757}, "3a", 0, 0, 0.2493], [{"S": 0.243, "Se": 0.757}, "3a", 0, 0, 0.4171]], "relaxed_in": "r²SCAN+rVV10", "starting_structure": "one between the relaxed MoS2 and MoSe2, both begun in the structure of MoS2, which is a measured one from the Crystallography Open Database"}, "values": {"band_gap_eV": 1.43, "band_gap_with_spin_orbit_eV": 1.41, "gap_type": "indirect", "valence_top_at": "zone-boundary point k = (0, 0, 1.5)", "conduction_bottom_at": "near k = (0.18, 0.18, 0)", "least_direct_gap_eV": 1.95, "gaps_to_the_conduction_edge_at_other_points_eV": {"near k = (0.33, 0.34, 0.5)": 1.5, "near k = (0.33, 0.33, 0)": 1.51}, "bowing_at_this_x_eV": 0.01, "end_members_gaps_in_this_structure_eV": {"MoS2": 1.42, "MoSe2": 1.41}, "mixing_energy_meV_per_atom": 1.3, "interaction_parameter_eV_per_shared_site": 0.011, "formation_energy_eV_per_atom": -0.81, "density_g_per_cm3": 6.38, "volume_Å3_per_atom": 20.06, "volume_above_vegards_law_percent": 0.4, "mean_nearest_neighbour_distances_Å": {"Mo–S": 2.41, "Mo–Se": 2.53}}, "ground_state": {"method": "r²SCAN+rVV10", "program": "dft", "energy_above_hull_meV_per_atom": 1}, "notes_on_the_results": {"notes": ["The bowing is of the gap from zone-boundary point k = (0, 0, 1.5) to near k = (0.18, 0.18, 0), which is 1.50 eV in MoS2 and 1.41 in MoSe2.", "The structure is the supercell's average, in MoS2's symmetry, and the atoms lie up to 0.15 Å from its sites. A learned potential took the relaxation's first steps, and DFT finished it."]}, "run_times": {"this_property": ["r²SCAN+rVV10 single point, 4 runs (3 atoms): from 3 s (196 k-points, spin-polarised) to 9 s (280 k-points) on 4 vCPUs (AMD EPYC), summing to 26 s.", "r²SCAN+rVV10 relaxation, 5 runs (3 atoms): from 4 s to 11 s (both of those: 196 k-points, 8 steps) on 4 vCPUs (AMD EPYC), summing to 31 s.", "r²SCAN+rVV10 relaxation (105 atoms, 2×2×2 k-mesh, 6 steps): 3.2 min on 16 vCPUs (AMD EPYC).", "r²SCAN+rVV10 single point with band energies, 7 runs (3 atoms): from 3 s (196 k-points, bands at 38 k-points) to 6 s (35 k-points, bands at 4 k-points) on 4 vCPUs (AMD EPYC), summing to 33 s.", "r²SCAN+rVV10 single point with band energies (105 atoms, 1 k-point, bands at 10 k-points): 92 s on 16 vCPUs (AMD EPYC).", "The learned potential PET-MAD, first guess at the structure, which DFT may not use (3 atoms): 15 s on 4 vCPUs (AMD EPYC).", "The learned potential PET-MAD, relaxations of the shaken end members, with the choice of their supercell (105 atoms): 40 s on 4 vCPUs (AMD EPYC).", "HSE06 single point with band energies, 4 runs (3 atoms, bands at 4 k-points): from 10 s (35 k-points) to 15 s (256 k-points) on 16 vCPUs (AMD EPYC), summing to 48 s.", "icet and the learned potential PET-MAD, search for a special quasirandom structure, and its relaxation to start DFT from (105 atoms): 48 s on 4 vCPUs (AMD EPYC).", "r²SCAN+rVV10+SOC single point with band energies, 2 runs (3 atoms, 35 k-points, bands at 4 k-points): 6 s each on 4 vCPUs (AMD EPYC).", "HSE06 single point with unfolded bands (105 atoms, 1 k-point, bands at 4 k-points): 42 min on 32 vCPUs (AMD EPYC).", "Together these used 24 vCPU-hours.", "Its runs, timed or not, include those on its pure end members."]}}